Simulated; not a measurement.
{"formula": "C24H34N2O12", "space_group": "P-1", "property": "Bader charges", "method": {"name": "r²SCAN+rVV10, with Bader's analysis of the density", "program": "our DFT code", "known_error": "In our tests on over 100 crystals, our DFT code's and VASP's mean charges of an element differed by 0.01 e in the median, and by about 0.3 e at most, in perchlorates, where our DFT code's match a calculation with all the electrons."}, "notes": ["Sites are numbered by element in the order of the structure's list, and are given only where an element's atoms differ by 0.05 e or more.", "A Bader charge is not an oxidation state: in a salt it's usually smaller, and in an alloy it also counts how the atoms share the space.", "Our own script averages the atoms' charges, and gives any maximum of the density on a bond between two like atoms of a non-metal or metalloid to those atoms.", "The remaining notes are on the crystal's structure and ground state.", "In a crystal of molecules, the gap in r²SCAN+rVV10 was typically 35 to 45% narrower than by G₀W₀ in our tests."], "structure": {"cell": {"a": 8.821, "b": 8.892, "c": 9.331, "alpha": 117.63, "beta": 98.14, "gamma": 91.53}, "sites": [["C", "2i", 0.0403, 0.0761, 0.0321], ["C", "2i", 0.0952, 0.1417, 0.9272], ["C", "2i", 0.1477, 0.7204, 0.3069], ["C", "2i", 0.2671, 0.1299, 0.4743], ["C", "2i", 0.2904, 0.2716, 0.4512], ["C", "2i", 0.3003, 0.8247, 0.406], ["C", "2i", 0.3162, 0.5201, 0.8731], ["C", "2i", 0.3251, 0.9768, 0.3788], ["C", "2i", 0.3732, 0.262, 0.3309], ["C", "2i", 0.405, 0.9688, 0.2573], ["C", "2i", 0.4297, 0.1094, 0.2325], ["C", "2i", 0.4293, 0.4604, 0.9648], ["H", "2i", 0.0152, 0.5058, 0.2708], ["H", "2i", 0.0636, 0.1599, 0.1634], ["H", "2i", 0.0522, 0.798, 0.3403], ["H", "2i", 0.1195, 0.6159, 0.4629], ["H", "2i", 0.1249, 0.8252, 0.7118], ["H", "2i", 0.1415, 0.3595, 0.9258], ["H", "2i", 0.1454, 0.6705, 0.1753], ["H", "2i", 0.206, 0.4944, 0.3037], ["H", "2i", 0.2116, 0.681, 0.7295], ["H", "2i", 0.2058, 0.1392, 0.5708], ["H", "2i", 0.2484, 0.3913, 0.5284], ["H", "2i", 0.3002, 0.8673, 0.5363], ["H", "2i", 0.3948, 0.7448, 0.3723], ["H", "2i", 0.3911, 0.3504, 0.9767], ["H", "2i", 0.4512, 0.8511, 0.1818], ["H", "2i", 0.4786, 0.3918, 0.2487], ["H", "2i", 0.4947, 0.1027, 0.1398], ["O", "2i", 0.1126, 0.3096, 1.0009], ["O", "2i", 0.12, 0.0516, 0.7877], ["O", "2i", 0.1231, 0.7011, 0.6654], ["O", "2i", 0.1766, 0.4612, 0.8447], ["O", "2i", 0.3623, 0.6257, 0.8301], ["O", "2i", 0.3942, 0.4037, 0.3122], ["N", "2i", 0.1196, 0.5727, 0.3373]], "relaxed_in": "r²SCAN+rVV10", "starting_structure": "a measured one from the Crystallography Open Database"}, "values": {"mean_charges_e": {"C": 0.33, "H": 0.28, "O": -1.25, "N": -1.16}, "charges_of_unlike_sites_e": {"C1": -0.03, "C2": 1.68, "C3": 0.3, "C4": -0.05, "C5": -0.03, "C6": 0.03, "C7": 1.73, "C8": -0.01, "C9": 0.51, "C10": -0.04, "C11": -0.03, "C12": -0.06, "H1": 0.5, "H2": 0.12, "H3": 0.06, "H4": 0.53, "H5": 0.63, "H6": 0.66, "H7": 0.05, "H8": 0.49, "H9": 0.63, "H10": 0.06, "H11": 0.06, "H12": 0.04, "H13": 0.03, "H14": 0.09, "H15": 0.04, "H16": 0.65, "H17": 0.06}, "mean_basin_volumes_Å3": {"C": 9.7, "H": 4.6, "O": 17.3, "N": 12.9}}, "ground_state": {"method": "r²SCAN+rVV10", "program": "our DFT code", "energy_above_hull_meV_per_atom": 143, "magnetic_order": "none"}, "notes_on_the_results": {"notes": ["The basins leave out 2% of the cell, where the density is under 0.001 electrons per bohr³."]}, "run_times": {"this_property": ["Our DFT code, r²SCAN+rVV10 single point with Bader charges (72 atoms, 72 k-points): 46 s on 16 vCPUs (AMD EPYC)."]}}